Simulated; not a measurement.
{"formula": "TeF6", "space_group": "Pnma", "property": "electric field gradients and quadrupole couplings", "method": {"name": "r²SCAN+rVV10", "program": "dft", "known_error": "In our tests on 74 crystals, 83 quadrupole couplings of various elements lay typically 10% from the measured ones, and within 25% four times in five, though small ones can be far off."}, "notes": ["The gradients are for atoms at rest. Vzz is the tensor's principal value of largest size. A site's number counts its element's sites in the structure's order.", "Spin–orbit coupling is left out, which can move the gradients at and beside Te. In our tests it moved some heavy elements' by next to nothing, and Bi's in Bi₂Se₃ by over half.", "The remaining notes are on the crystal's structure and ground state.", "In a crystal of molecules, the gap in r²SCAN+rVV10 was typically 35 to 45% narrower than by G₀W₀ in our tests."], "structure": {"cell": {"a": 9.297, "b": 8.451, "c": 4.897}, "sites": [["Te", "4c", 0.1268, 0.25, 0.0902], ["F", "4c", 0.0084, 0.25, 0.7902], ["F", "4c", 0.2445, 0.25, 0.3916], ["F", "8d", 0.0152, 0.0964, 0.2495], ["F", "8d", 0.2391, 0.0967, 0.9324]], "relaxed_in": "r²SCAN+rVV10", "starting_structure": "a calculated one from the Materials Project"}, "values": {"sites": {"Te": {"Vzz_1e21_V_per_m2": 0.35, "asymmetry": 0.11}, "F1": {"Vzz_1e21_V_per_m2": 20.4, "asymmetry": 0.01, "Vzz_axis": "towards a neighbouring Te"}, "F2": {"Vzz_1e21_V_per_m2": 20.2, "asymmetry": 0.02, "Vzz_axis": "towards a neighbouring Te"}, "F3": {"Vzz_1e21_V_per_m2": 20.3, "asymmetry": 0.01, "Vzz_axis": "towards a neighbouring Te"}, "F4": {"Vzz_1e21_V_per_m2": 20.4, "asymmetry": 0.01, "Vzz_axis": "towards a neighbouring Te"}}}, "ground_state": {"method": "r²SCAN+rVV10", "program": "dft", "energy_above_hull_meV_per_atom": 0, "magnetic_order": "none"}, "notes_on_the_results": {"notes": ["By Löwdin's projections, F1's p orbital along the axis of Vzz holds 1.66 electrons, and the two across it 1.94 each on average; F3's p orbital along the axis of Vzz holds 1.66 electrons, and the two across it 1.94 each on average; F4's p orbital along the axis of Vzz holds 1.66 electrons, and the two across it 1.94 each on average. These counts move charge from anions to cations, so they compare only between sites with like neighbours, and to about 0.03 electron. In our tests such counts followed large changes of a gradient, but not always those of about 10%."]}, "run_times": {"this_property": ["r²SCAN+rVV10 single point with electric field gradients (28 atoms, 108 k-points): 15 s on 16 vCPUs (Intel Xeon).", "r²SCAN+rVV10 single point (28 atoms, 108 k-points): 21 s on 16 vCPUs (Intel Xeon).", "Together these used 9.6 vCPU-minutes."]}}